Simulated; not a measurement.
{"material": "amorphous SiO₂/largely crystalline HfO₂ with an oxide layer of 50% Li and 50% Sr", "family": "dipole layers between amorphous silica and largely crystalline hafnia", "design": {"dopant": "Sr", "codopant": "Li", "share": 50}, "added_cations_1e14_per_cm2": {"Li": 3.63, "Sr": 3.63}, "method": "Learned potentials made this structure. NEP89 quenched the two films, and PET-MAD relaxed them, and then, with every mass set to 25 u, melted the middle of the stack at 5000 K, held it at 3200 K for 4.5 ps, cooled it to 1400 K in 9 ps and then to 100 K, and relaxed it. r²SCAN at 500 eV (PAW, Γ point, dipole correction) then relaxed it for up to 12 steps, towards 0.12 eV/Å. Atoms tagged 0 stayed where the potentials put them, and those tagged 2 moved as one body. The undoped stacks' and crystalline oxides' values were calculated beforehand in the DFT code, with the same PAW files. A threshold shift is the vacuum step of a blank, which is the same stack with a layer of HfO₂, less this stack's.", "check_against_measurements": "This method missed its check: for six elements, differences between mean shifts were 0.32 V off, where 0.25 was allowed and predicting no change gives 0.44. That supports a large change's direction, and not its size. The other quantities are unchecked. No measured shift was compared for Li. Measured with Sr alone, in other stacks: the most negative of five caps of unknown dose (Kirsch et al., Applied Physics Letters, 2008), whose shifts were 0.25 to 0.6 V in size (Sivasubramani et al., VLSI Symposium 2007).", "limits": "There is no silicon channel, gate metal or fixed charge, and the layer was put at the interface by hand. The potentials have no explicit long-range electrostatics. PET-MAD's energies favour large dipoles more than r²SCAN's do, so it probably exaggerates differences between layers. The slab's free faces can set its gap. The melt's height is fixed by an assumed volume for each oxide, which the added thickness mostly repeats.", "note": "This is one small glass. Its step scatters from glass to glass by 0.6 to 1.2 V, depending on the layer, so only the mean of many is a prediction. A state's shares are as the DFT code divides it among the atoms, and another division would give other shares.", "zero_of_the_shifts": "The blank only adds HfO₂ to HfO₂, which should shift nothing, yet its vacuum step lies 0.26 ± 0.05 V from that of the stack with no layer, for an unknown cause. So the zero of these shifts is unsure by about that much, and those from the blank were mostly more negative than the measured ones.", "threshold_shift_of_all_cells_V": {"mean": -0.884, "standard_error": 0.082, "cells": 128, "mean_from_the_stack_with_no_layer": -0.619}, "r2SCAN": {"vacuum_step_hafnia_less_silica_eV": -1.677, "slab_gap_eV": 3.77, "highest_filled_state_shares": {"O": 0.94, "Si": 0.04, "Hf": 0.0, "Sr": 0.01, "Li": 0.01}, "lowest_empty_state_shares": {"O": 0.4, "Si": 0.0, "Hf": 0.6, "Sr": 0.0, "Li": 0.0}, "threshold_shift_V": -0.326, "largest_force_left_eV_per_angstrom": 0.093, "dopants": {"Li": {"effective_coordination_number": 3.04, "oxygen_bond_angstrom": 1.977, "share_of_its_oxygens_on_Si": 0.42, "share_of_its_oxygens_on_Hf": 0.75}, "Sr": {"effective_coordination_number": 4.47, "oxygen_bond_angstrom": 2.454, "share_of_its_oxygens_on_Si": 0.79, "share_of_its_oxygens_on_Hf": 0.29}}, "Si_O_Si_bridges": 42, "oxygens_on_one_Si": 12, "O_O_bonds": 0}, "structure_from_the_learned_potentials": {"cell_angstrom": [10.5, 10.5, 29.0], "elements": "O O Si O Si Si Si O O O O Si O O O O O O O Si O Si O Si O Si Si O O Si O Si O O O O O Si O O Si O Si Si O O Si O O O O Si Si O O O Si O Si O O O O O O O O Si O Si Si O Hf O O Hf O Hf O O Hf O Hf O O O O O Hf Hf O O Hf O O O O Hf O O Hf O O O O O O O Hf Hf O O O O Hf O Hf O Hf Hf O O Hf Hf Hf O O Hf O O Hf O Hf O O O O Hf O Hf O O O O Sr Sr O Li O Li O Sr O O Sr O Li Li", "tags": "01110001101101101001010101101101101111000100010111111011000110001001110122111111122221211221121121211211112212212122222112221121222221112211212111111111111111", "positions_angstrom": [[1.367, 3.552, 9.195], [3.301, 5.121, 10.631], [6.858, 4.872, 9.725], [4.358, 4.39, 12.901], [2.68, 0.043, 7.4], [1.785, 3.06, 7.699], [7.221, 2.867, 6.084], [9.035, 7.881, 13.639], [3.255, 7.901, 15.581], [1.906, 1.447, 7.632], [10.381, 9.588, 12.169], [3.373, 8.072, 12.437], [5.672, 4.278, 8.787], [1.989, 7.308, 12.875], [3.649, 8.408, 10.859], [3.459, 10.0, 8.746], [1.644, 1.569, 13.584], [0.466, 3.497, 6.774], [2.461, 7.602, 8.726], [0.757, 2.071, 14.84], [6.526, 1.433, 5.683], [0.28, 10.297, 10.714], [8.234, 2.994, 7.436], [8.867, 9.208, 12.795], [9.153, 5.465, 6.706], [4.514, 5.482, 11.667], [3.388, 9.188, 16.456], [6.089, 9.77, 6.917], [9.409, 0.55, 10.291], [4.712, 2.804, 13.179], [8.081, 5.749, 9.025], [7.919, 10.413, 10.444], [0.638, 5.611, 10.653], [5.876, 3.805, 6.297], [8.049, 2.28, 15.009], [7.921, 9.158, 11.488], [5.953, 5.597, 10.902], [1.733, 4.509, 10.487], [10.291, 7.312, 8.019], [7.688, 7.738, 7.494], [4.943, 3.433, 7.608], [8.239, 10.43, 13.675], [8.811, 6.591, 7.827], [9.366, 3.856, 6.554], [3.839, 0.305, 6.252], [1.518, 0.79, 11.056], [5.399, 0.698, 6.649], [1.635, 3.406, 11.741], [8.8, 2.568, 12.51], [4.488, 6.828, 12.629], [10.244, 0.799, 15.03], [8.769, 3.349, 13.946], [7.426, 2.544, 11.618], [5.242, 8.067, 8.707], [7.612, 3.673, 10.497], [10.36, 3.405, 14.481], [3.756, 8.474, 9.278], [8.5, 3.417, 5.164], [6.584, 8.789, 8.084], [3.773, 1.918, 12.142], [8.286, 4.839, 13.84], [1.533, 9.385, 7.104], [3.312, 3.668, 7.397], [7.314, 9.8, 9.133], [4.515, 2.338, 14.683], [0.505, 9.265, 9.496], [5.182, 1.82, 7.839], [8.606, 0.708, 15.045], [6.252, 2.77, 12.689], [2.15, 1.908, 12.064], [1.046, 8.33, 8.282], [7.03, 1.137, 10.951], [8.466, 9.606, 22.301], [4.968, 0.542, 23.828], [8.75, 7.069, 19.459], [1.172, 0.801, 17.715], [1.554, 9.352, 20.219], [4.997, 5.104, 18.093], [8.474, 9.478, 20.161], [3.252, 1.194, 18.111], [10.108, 2.888, 19.644], [10.213, 5.474, 22.02], [1.462, 4.355, 22.305], [3.216, 0.218, 22.017], [3.214, 5.466, 22.01], [10.248, 9.742, 18.185], [10.216, 0.223, 22.009], [6.765, 3.938, 18.057], [1.683, 5.261, 18.302], [6.716, 6.942, 23.402], [1.464, 0.54, 23.83], [3.521, 6.278, 18.888], [5.018, 0.064, 18.386], [1.461, 2.982, 23.779], [1.542, 4.101, 20.145], [6.374, 6.434, 18.821], [4.961, 2.984, 23.783], [8.272, 5.396, 18.421], [3.214, 2.94, 21.823], [6.752, 9.362, 18.246], [6.635, 2.686, 19.716], [8.463, 5.794, 23.836], [3.57, 8.954, 18.079], [1.568, 2.231, 16.197], [1.174, 7.058, 19.16], [1.298, 1.666, 19.584], [10.214, 8.197, 21.822], [6.715, 8.195, 21.819], [6.888, 8.109, 19.733], [10.216, 6.944, 23.407], [4.965, 5.792, 23.824], [4.956, 9.089, 20.132], [10.216, 2.947, 21.822], [8.377, 4.14, 20.184], [3.216, 6.939, 23.398], [3.215, 8.192, 21.814], [10.216, 1.69, 23.403], [6.717, 0.223, 22.012], [6.716, 1.688, 23.407], [3.204, 2.612, 19.682], [9.853, 1.77, 17.853], [8.466, 0.541, 23.829], [1.465, 9.606, 22.301], [3.215, 1.689, 23.407], [10.284, 8.413, 19.684], [4.968, 4.023, 20.106], [8.464, 8.236, 23.775], [3.044, 8.015, 19.734], [4.964, 8.234, 23.772], [8.467, 2.982, 23.777], [4.964, 4.351, 22.304], [6.716, 5.47, 22.013], [8.465, 4.358, 22.307], [6.569, 1.4, 18.009], [8.405, 1.631, 19.887], [8.581, 5.871, 16.6], [1.467, 8.234, 23.773], [4.966, 9.605, 22.301], [4.952, 1.444, 19.965], [8.39, 0.275, 18.323], [1.467, 5.793, 23.831], [10.19, 4.478, 18.327], [6.71, 2.944, 21.826], [1.428, 5.48, 16.417], [3.225, 5.727, 14.852], [1.28, 9.16, 14.259], [1.962, 9.993, 16.37], [10.177, 4.898, 16.258], [8.123, 10.452, 16.319], [4.439, 0.211, 14.366], [3.528, 9.424, 13.269], [10.347, 6.002, 12.71], [4.651, 10.209, 16.267], [5.191, 5.48, 16.216], [7.096, 6.602, 14.994], [3.284, 3.839, 18.02], [6.704, 2.629, 16.482], [3.48, 2.272, 16.342]]}, "structure_after_r2SCAN": {"cell_angstrom": [10.5, 10.5, 29.0], "elements": "O O Si O Si Si Si O O O O Si O O O O O O O Si O Si O Si O Si Si O O Si O Si O O O O O Si O O Si O Si Si O O Si O O O O Si Si O O O Si O Si O O O O O O O O Si O Si Si O Hf O O Hf O Hf O O Hf O Hf O O O O O Hf Hf O O Hf O O O O Hf O O Hf O O O O O O O Hf Hf O O O O Hf O Hf O Hf Hf O O Hf Hf Hf O O Hf O O Hf O Hf O O O O Hf O Hf O O O O Sr Sr O Li O Li O Sr O O Sr O Li Li", "tags": "01110001101101101001010101101101101111000100010111111011000110001001110122111111122221211221121121211211112212212122222112221121222221112211212111111111111111", "positions_angstrom": [[1.367, 3.552, 9.195], [3.351, 5.114, 10.594], [6.882, 4.842, 9.717], [4.395, 4.391, 12.871], [2.68, 0.043, 7.4], [1.785, 3.06, 7.699], [7.221, 2.867, 6.084], [9.193, 7.884, 13.651], [3.522, 7.897, 15.607], [1.906, 1.447, 7.632], [10.484, 9.621, 12.174], [3.441, 8.071, 12.441], [5.672, 4.278, 8.787], [2.076, 7.295, 12.925], [3.643, 8.422, 10.857], [3.459, 10.0, 8.746], [1.782, 1.569, 13.53], [0.466, 3.497, 6.774], [2.461, 7.602, 8.726], [0.941, 2.041, 14.822], [6.526, 1.433, 5.683], [0.318, 10.322, 10.7], [8.234, 2.994, 7.436], [8.986, 9.205, 12.798], [9.153, 5.465, 6.706], [4.556, 5.477, 11.635], [3.643, 9.185, 16.484], [6.089, 9.77, 6.917], [9.433, 0.551, 10.281], [4.75, 2.794, 13.094], [8.081, 5.749, 9.025], [7.955, 10.388, 10.448], [0.722, 5.677, 10.598], [5.876, 3.805, 6.297], [8.235, 2.247, 15.036], [8.023, 9.137, 11.5], [6.006, 5.578, 10.895], [1.772, 4.53, 10.459], [10.291, 7.312, 8.019], [7.688, 7.738, 7.494], [4.943, 3.433, 7.608], [8.364, 10.408, 13.712], [8.811, 6.591, 7.827], [9.366, 3.856, 6.554], [3.839, 0.305, 6.252], [1.55, 0.841, 10.983], [5.399, 0.698, 6.649], [1.657, 3.446, 11.728], [8.87, 2.558, 12.504], [4.548, 6.827, 12.577], [10.431, 0.764, 15.014], [8.928, 3.317, 13.951], [7.488, 2.527, 11.622], [5.242, 8.067, 8.707], [7.645, 3.629, 10.463], [10.524, 3.364, 14.475], [3.756, 8.474, 9.278], [8.5, 3.417, 5.164], [6.584, 8.789, 8.084], [3.832, 1.972, 11.987], [8.447, 4.808, 13.876], [1.533, 9.385, 7.104], [3.312, 3.668, 7.397], [7.314, 9.8, 9.133], [4.515, 2.286, 14.575], [0.505, 9.265, 9.496], [5.182, 1.82, 7.839], [8.792, 0.676, 15.068], [6.311, 2.79, 12.68], [2.206, 1.941, 11.994], [1.046, 8.33, 8.282], [7.074, 1.102, 10.999], [8.769, 9.553, 22.356], [5.271, 0.488, 23.883], [9.049, 7.062, 19.476], [1.438, 0.787, 17.746], [1.853, 9.325, 20.275], [5.287, 5.087, 18.152], [8.77, 9.446, 20.213], [3.52, 1.177, 18.148], [10.391, 2.851, 19.695], [10.516, 5.421, 22.074], [1.764, 4.302, 22.36], [3.519, 0.165, 22.072], [3.517, 5.412, 22.065], [10.542, 9.731, 18.24], [10.519, 0.17, 22.064], [7.054, 3.916, 18.116], [1.979, 5.243, 18.377], [7.019, 6.888, 23.456], [1.767, 0.487, 23.884], [3.818, 6.253, 18.968], [5.293, 0.042, 18.421], [1.764, 2.929, 23.834], [1.848, 4.068, 20.205], [6.676, 6.413, 18.869], [5.264, 2.93, 23.838], [8.571, 5.371, 18.478], [3.516, 2.886, 21.878], [7.032, 9.334, 18.302], [6.922, 2.656, 19.775], [8.766, 5.74, 23.89], [3.84, 8.931, 18.107], [1.771, 2.188, 16.177], [1.476, 7.054, 19.192], [1.576, 1.646, 19.617], [10.517, 8.143, 21.877], [7.018, 8.142, 21.873], [7.185, 8.083, 19.781], [10.518, 6.891, 23.462], [5.268, 5.739, 23.879], [5.243, 9.063, 20.175], [10.519, 2.894, 21.876], [8.665, 4.11, 20.24], [3.519, 6.885, 23.453], [3.518, 8.138, 21.869], [10.52, 1.637, 23.458], [7.02, 0.169, 22.066], [7.019, 1.635, 23.462], [3.49, 2.584, 19.727], [10.122, 1.757, 17.896], [8.769, 0.487, 23.884], [1.768, 9.552, 22.355], [3.518, 1.635, 23.462], [10.588, 8.392, 19.732], [5.266, 3.99, 20.165], [8.768, 8.182, 23.83], [3.347, 7.999, 19.778], [5.267, 8.18, 23.827], [8.77, 2.929, 23.832], [5.268, 4.297, 22.359], [7.019, 5.417, 22.068], [8.768, 4.304, 22.362], [6.858, 1.375, 18.065], [8.691, 1.594, 19.944], [8.879, 5.807, 16.653], [1.77, 8.181, 23.828], [5.269, 9.551, 22.356], [5.234, 1.41, 20.004], [8.675, 0.242, 18.377], [1.77, 5.74, 23.886], [10.491, 4.45, 18.403], [7.013, 2.89, 21.881], [1.722, 5.446, 16.497], [3.472, 5.708, 14.898], [1.392, 9.114, 14.333], [2.208, 9.974, 16.399], [10.477, 4.823, 16.341], [8.396, 10.418, 16.374], [4.559, 0.217, 14.36], [3.617, 9.419, 13.274], [10.458, 5.998, 12.686], [4.886, 10.228, 16.297], [5.452, 5.449, 16.272], [7.365, 6.576, 15.073], [3.581, 3.812, 18.071], [7.069, 2.663, 16.613], [3.688, 2.254, 16.339]]}, "run_times": ["melt and quench of 2 cells with the learned potential PET-MAD, 64 runs (158 atoms): 2,682 to 5,552 s each on 4 vCPUs (AMD EPYC, Intel Xeon).", "r²SCAN relaxation, 128 runs (158 atoms): 75 to 1,528 s each on 16 vCPUs (AMD EPYC, Intel Xeon).", "HSE06 single point, 4 runs (158 atoms): 374 to 922 s each on 16 vCPUs (AMD EPYC, Intel Xeon)."]}